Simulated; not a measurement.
{"series": "Loss of OtBu from MCl2(OtBu) as a radical, in the gas", "what_changes": "the central atom, M", "about": "These values are gathered from the members' own records, and the series may have further members that aren't given here. A pair of members is compared in the methods that have both. The methods disagree on it if two put it in opposite orders, each by more than any stated margin, and it's otherwise too close to tell if one is within that margin. Signs are counted likewise. A percentage is null where the mean size is within the margin. Agreement between methods doesn't show that they're right.", "quantities": [{"quantity": "the reaction's enthalpy at 298 K, in kJ/mol", "methods_and_checks": [{"for": ["ScCl2(OtBu)", "YCl2(OtBu)", "LaCl2(OtBu)"], "about": "Single points, in Gaussian bases, on PBE0-D3(BJ) structures, with shared vibrational and spin–orbit terms. CCSD(T) is in a triple-zeta basis, with MP2's correction to quadruple zeta. A member may never have been made. The check that follows covers only the members that are marked as within it. On 30 measured transition metals' bond enthalpies (nearly all to F, Cl or methyl, and none of them to Zr or Hf), ωB97M-V is off by a mean of 18 kJ/mol (4.8%), and passes the marks that were set beforehand."}, {"for": ["BCl2(OtBu)", "AlCl2(OtBu)", "GaCl2(OtBu)", "InCl2(OtBu)", "PCl2(OtBu)", "AsCl2(OtBu)", "SbCl2(OtBu)", "BiCl2(OtBu)"], "about": "Single points, in Gaussian bases, on PBE0-D3(BJ) structures, with shared vibrational and spin–orbit terms. CCSD(T) is in a triple-zeta basis, with MP2's correction to quadruple zeta. A member may never have been made. The check that follows covers only the members that are marked as within it. On 36 measured main-group bond enthalpies (nearly all to H, halogens or alkyls, and none of them to Ga or In), ωB97M-V is off by a mean of 10 kJ/mol (3.1%), and passes the marks that were set beforehand."}], "members": [{"member": "ScCl2(OtBu)", "note": "ωB97M-V's reaction energy is 29 kJ/mol below CCSD(T)'s 528 (both electronic), so the main value is unsure.", "ωB97M-V": 488.5, "PBE0-D3(BJ)": 480.6, "r²SCAN-D4": 483.5, "ωB97M(2)": 504.6, "CCSD(T)": 517.9}, {"member": "YCl2(OtBu)", "ωB97M-V": 501.9, "PBE0-D3(BJ)": 480.7, "r²SCAN-D4": 479.6, "ωB97M(2)": 498.6, "CCSD(T)": 509.0}, {"member": "LaCl2(OtBu)", "ωB97M-V": 504.5, "PBE0-D3(BJ)": 481.2, "r²SCAN-D4": 477.8, "ωB97M(2)": 500.6, "CCSD(T)": 501.3}, {"member": "BCl2(OtBu)", "ωB97M-V": 571.2, "PBE0-D3(BJ)": 543.1, "r²SCAN-D4": 528.8, "ωB97M(2)": 570.9, "CCSD(T)": 567.9}, {"member": "AlCl2(OtBu)", "ωB97M-V": 482.9, "PBE0-D3(BJ)": 452.0, "r²SCAN-D4": 451.1, "ωB97M(2)": 481.2, "CCSD(T)": 487.6}, {"member": "GaCl2(OtBu)", "ωB97M-V": 360.9, "PBE0-D3(BJ)": 345.4, "r²SCAN-D4": 342.5, "ωB97M(2)": 374.9, "CCSD(T)": 381.0}, {"member": "InCl2(OtBu)", "ωB97M-V": 295.3, "PBE0-D3(BJ)": 275.9, "r²SCAN-D4": 273.6, "ωB97M(2)": 305.0, "CCSD(T)": 305.6}, {"member": "PCl2(OtBu)", "ωB97M-V": 361.5, "PBE0-D3(BJ)": 339.0, "r²SCAN-D4": 332.6, "ωB97M(2)": 365.3, "CCSD(T)": 361.6}, {"member": "AsCl2(OtBu)", "ωB97M-V": 300.2, "PBE0-D3(BJ)": 288.8, "r²SCAN-D4": 284.7, "ωB97M(2)": 312.8, "CCSD(T)": 307.9}, {"member": "SbCl2(OtBu)", "ωB97M-V": 300.5, "PBE0-D3(BJ)": 289.0, "r²SCAN-D4": 286.4, "ωB97M(2)": 313.4, "CCSD(T)": 311.1}, {"member": "BiCl2(OtBu)", "ωB97M-V": 249.9, "PBE0-D3(BJ)": 242.6, "r²SCAN-D4": 241.8, "ωB97M(2)": 264.9, "CCSD(T)": 264.3}], "agreement": {"margin": 4.0, "all methods": {"on_each_member's_sign": {"agree": 11, "disagree": 0}, "on_each_pair's_order": {"agree": 49, "disagree": 2, "too_close_to_tell": 4}}, "PBE0-D3(BJ) against ωB97M-V": {"on_each_member's_sign": {"agree": 11, "disagree": 0}, "on_each_pair's_order": {"agree": 50, "disagree": 0, "too_close_to_tell": 5}, "mean_difference": -18.1, "mean_absolute_difference_as_percent_of_the_mean_size": 4.5, "mean_absolute_difference_in_changes_between_members_as_percent_of_their_mean_size": 7.4}, "r²SCAN-D4 against ωB97M-V": {"on_each_member's_sign": {"agree": 11, "disagree": 0}, "on_each_pair's_order": {"agree": 50, "disagree": 1, "too_close_to_tell": 4}, "mean_difference": -21.4, "mean_absolute_difference_as_percent_of_the_mean_size": 5.3, "mean_absolute_difference_in_changes_between_members_as_percent_of_their_mean_size": 9.9}, "ωB97M(2) against ωB97M-V": {"on_each_member's_sign": {"agree": 11, "disagree": 0}, "on_each_pair's_order": {"agree": 50, "disagree": 1, "too_close_to_tell": 4}, "mean_difference": 6.81, "mean_absolute_difference_as_percent_of_the_mean_size": 2.1, "mean_absolute_difference_in_changes_between_members_as_percent_of_their_mean_size": 7.2}, "CCSD(T) against ωB97M-V": {"on_each_member's_sign": {"agree": 11, "disagree": 0}, "on_each_pair's_order": {"agree": 49, "disagree": 2, "too_close_to_tell": 4}, "mean_difference": 8.9, "mean_absolute_difference_as_percent_of_the_mean_size": 2.5, "mean_absolute_difference_in_changes_between_members_as_percent_of_their_mean_size": 8.9}}}, {"quantity": "the length of the bond that breaks, in Å", "methods_and_checks": ["Relaxed in PBE0-D3(BJ), in the DFT code. On 33 measured gas-phase bond lengths, PBE0-D3(BJ) is off by a mean of 0.009 Å (0.5%), and passes the marks that were set beforehand."], "members": [{"member": "ScCl2(OtBu)", "PBE0-D3(BJ)": 1.813}, {"member": "YCl2(OtBu)", "PBE0-D3(BJ)": 1.965}, {"member": "LaCl2(OtBu)", "PBE0-D3(BJ)": 2.069}, {"member": "BCl2(OtBu)", "PBE0-D3(BJ)": 1.324}, {"member": "AlCl2(OtBu)", "PBE0-D3(BJ)": 1.661}, {"member": "GaCl2(OtBu)", "PBE0-D3(BJ)": 1.748}, {"member": "InCl2(OtBu)", "PBE0-D3(BJ)": 1.958}, {"member": "PCl2(OtBu)", "PBE0-D3(BJ)": 1.574}, {"member": "AsCl2(OtBu)", "PBE0-D3(BJ)": 1.729}, {"member": "SbCl2(OtBu)", "PBE0-D3(BJ)": 1.913}, {"member": "BiCl2(OtBu)", "PBE0-D3(BJ)": 2.02}]}]}